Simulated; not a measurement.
{"formula": "Tl2ScInI6", "space_group": "R3", "property": "electric field gradients and quadrupole couplings", "method": {"name": "r²SCAN+rVV10", "program": "dft", "known_error": "In our tests on 74 crystals, 83 quadrupole couplings of various elements lay typically 10% from the measured ones, and within 25% four times in five, though small ones can be far off."}, "notes": ["The gradients are for atoms at rest. Vzz is the tensor's principal value of largest size. A coupling is the size of eQVzz/h, for the isotope's tabulated quadrupole moment Q (Stone, IAEA, INDC(NDS)-0833, 2021). A site's number counts its element's sites in the structure's order.", "Spin–orbit coupling is left out, which can move the gradients at and beside Tl, In and I. In our tests it moved some heavy elements' by next to nothing, and Bi's in Bi₂Se₃ by over half.", "We haven't compared a gradient at Tl1 and Tl2 with measurement, so the known error doesn't cover it.", "The remaining notes are on the crystal's structure and ground state.", "The gap of a halide in r²SCAN+rVV10 is typically 25 to 35% too narrow, by our tests."], "values": {"sites": {"Tl1": {"Vzz_1e21_V_per_m2": 5.08, "asymmetry": 0.0}, "Tl2": {"Vzz_1e21_V_per_m2": 5.02, "asymmetry": 0.0}, "Sc": {"Vzz_1e21_V_per_m2": 0.085, "asymmetry": 0.0, "isotope": "45Sc", "quadrupole_coupling_size_MHz": 0.455, "highest_NQR_line_MHz": 0.097}, "In": {"Vzz_1e21_V_per_m2": 1.76, "asymmetry": 0.0, "isotope": "115In", "quadrupole_coupling_size_MHz": 32.8, "highest_NQR_line_MHz": 5.46}, "I1": {"Vzz_1e21_V_per_m2": 18.5, "asymmetry": 0.46, "Vzz_axis": "towards a neighbouring Sc", "isotope": "127I", "quadrupole_coupling_size_MHz": 308, "highest_NQR_line_MHz": 89.1}, "I2": {"Vzz_1e21_V_per_m2": 16.5, "asymmetry": 0.52, "Vzz_axis": "towards a neighbouring Sc", "isotope": "127I", "quadrupole_coupling_size_MHz": 275, "highest_NQR_line_MHz": 78.8}}}, "structure": {"cell": {"a": 8.499, "c": 20.13}, "sites": [["Tl", "3a", 0, 0, 0], ["Tl", "3a", 0, 0, 0.4773], ["Sc", "3a", 0, 0, 0.6948], ["In", "3a", 0, 0, 0.2034], ["I", "9b", 0.0314, 0.4143, 0.4418], ["I", "9b", 0.0725, 0.6929, 0.2759]], "relaxed_in": "r²SCAN+rVV10", "starting_structure": "a calculated one from the Alexandria database"}, "ground_state": {"method": "r²SCAN+rVV10", "program": "dft", "energy_above_hull_meV_per_atom": 56, "magnetic_order": "none"}, "notes_on_the_results": {"notes": ["By Löwdin's projections, I1's p orbital along the axis of Vzz holds 1.69 electrons, and the two across it 1.81 each on average; I2's p orbital along the axis of Vzz holds 1.69 electrons, and the two across it 1.80 each on average. These counts move charge from anions to cations, so they compare only between sites with like neighbours, and to about 0.03 electron. In our tests an imbalance of under 0.2 electron followed the gradient poorly."]}, "run_times": {"this_property": ["r²SCAN+rVV10 single point with electric field gradients (10 atoms, 98 k-points): 61 s on 4 vCPUs (Intel Xeon).", "r²SCAN+rVV10 single point (10 atoms, 98 k-points): 83 s on 4 vCPUs (Intel Xeon).", "Together these used 9.6 vCPU-minutes."]}}